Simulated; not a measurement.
{"formula": "LaIr5", "space_group": "P6/mmm", "property": "electric field gradients and quadrupole couplings", "method": {"name": "r²SCAN", "program": "dft", "known_error": "These runs use's own PAW data, which differ from the ground state's."}, "notes": ["The gradients are for atoms at rest. Vzz is the tensor's principal value of largest size. A coupling is the size of eQVzz/h, for the isotope's tabulated quadrupole moment Q (Stone, IAEA, INDC(NDS)-0833, 2021). A site's number counts its element's sites in the structure's order.", "Spin–orbit coupling is left out, which can move the gradients at and beside Ir. In our tests it moved some heavy elements' by next to nothing, and Bi's in Bi₂Se₃ by over half.", "The remaining notes are on the crystal's structure and ground state.", "A real form can lie above another if it is made at high pressure or temperature. DFT can also misrank two forms, as r²SCAN puts rutile above anatase, and hcp Co above bcc."], "caution": "Some of these results are doubtful; see the notes after them.", "values": {"sites": {"La": {"Vzz_1e21_V_per_m2": 12.0, "asymmetry": 0.0, "isotope": "139La", "quadrupole_coupling_size_MHz": 59.6, "highest_NQR_line_MHz": 12.8}, "Ir1": {"Vzz_1e21_V_per_m2": -19.4, "asymmetry": 0.0, "Vzz_axis": "along c", "isotope": "191Ir", "quadrupole_coupling_size_MHz": 382, "highest_NQR_line_MHz": 191}, "Ir2": {"Vzz_1e21_V_per_m2": -13.0, "asymmetry": 0.99, "isotope": "191Ir", "quadrupole_coupling_size_MHz": 257, "highest_NQR_line_MHz": 148}}}, "structure": {"cell": {"a": 5.353, "c": 4.303}, "sites": [["La", "1a", 0, 0, 0], ["Ir", "2c", "1/3", "2/3", 0], ["Ir", "3g", 0.5, 0, 0.5]], "relaxed_in": "r²SCAN", "starting_structure": "a measured one from the Crystallography Open Database"}, "ground_state": {"method": "r²SCAN", "program": "dft", "energy_above_hull_meV_per_atom": 81, "magnetic_order": "none"}, "notes_on_the_results": {"notes": ["By Löwdin's projections in the DFT code, Ir1's d orbitals hold 7.94 electrons, and dxy + dx²−y² − (dxz + dyz)/2 − dz² is +0.29, with z along the axis of Vzz; Ir2's d orbitals hold 7.88 electrons, and dxy + dx²−y² − (dxz + dyz)/2 − dz² is +0.21, with z along the axis of Vzz. These counts move charge from anions to cations, so they compare only between sites with like neighbours, and to about 0.03 electron. A positive imbalance makes Vzz more positive, but uneven p orbitals, which aren't counted, often outweigh it.", "The gradient at Ir1 and Ir2 is less sure than the known error says.", "At La, a coarser mesh of k-points may change the gradient by up to a quarter, or by 0.04 × 10²¹ V/m² where it is small.", "Where the asymmetry is near 1, Vzz's sign and axis say little.", "The remaining notes are on the crystal's structure and ground state.", "Another structure of this formula, one built by analogy with a form of LaCo₅, in space group Imma, lies 79 meV per atom below the crystal."]}, "run_times": {"this_property": ["r²SCAN single point with electric field gradients (6 atoms, 4,275 k-points): 55 s on 4 vCPUs (Intel Xeon).", "r²SCAN single point with electric field gradients on a coarser k-mesh as a check (6 atoms, 2,160 k-points): 70 s on 4 vCPUs (Intel Xeon).", "r²SCAN single point (6 atoms, 972 k-points): 11 s on 4 vCPUs (AMD EPYC).", "Together these used 9.1 vCPU-minutes."]}}